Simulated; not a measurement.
{"formula": "EuC10", "space_group": "Im-3", "property": "electric field gradients and quadrupole couplings", "method": {"name": "r²SCAN", "program": "dft", "known_error": "In our tests on 74 crystals, none a known magnet or with a U, 83 quadrupole couplings lay typically 10% from the measured ones, but small ones can be far off, and in four salts with nearly degenerate d orbitals Fe's Mössbauer splittings were mostly 1.6 to 3 times too large."}, "notes": ["The gradients are for atoms at rest. Vzz is the tensor's principal value of largest size. A coupling is the size of eQVzz/h, for the isotope's tabulated quadrupole moment Q (Stone, IAEA, INDC(NDS)-0833, 2021). A site's number counts its element's sites in the structure's order.", "Spin–orbit coupling is left out, which can move the gradients at and beside Eu. In our tests it moved some heavy elements' by next to nothing, and Bi's in Bi₂Se₃ by over half.", "We haven't compared a gradient at Eu with measurement, so the known error doesn't cover it.", "At C1, C2 and C3, a coarser mesh of k-points may change the gradient by up to a quarter, or by 0.04 × 10²¹ V/m² where it is small.", "The gradients are those of the magnetic state, whose order, uneven filling of the orbitals or slight distortion can give a site a gradient or an asymmetry that the structure's symmetry forbids. Where it makes a site's atoms differ, the largest is given. An NQR line leaves out the hyperfine field of that order, which would split it.", "The remaining notes are on the crystal's structure and ground state.", "r²SCAN puts Eu's filled 4f levels too high, which narrows the gap of a compound of divalent Eu or closes it, and its volume can be 5% too small.", "r²SCAN can choose the wrong magnetic order in a metal."], "caution": "The crystal's structure or ground state is in some doubt; see the notes after the results.", "values": {"sites": {"Eu": {"Vzz_1e21_V_per_m2": -5.59, "asymmetry": 0.65, "Vzz_axis": "along ⟨100⟩", "isotope": "151Eu", "quadrupole_coupling_size_MHz": 122, "highest_NQR_line_MHz": 34.3}, "C1": {"Vzz_1e21_V_per_m2": 1.05, "asymmetry": 0.25}, "C2": {"Vzz_1e21_V_per_m2": 1.11, "asymmetry": 0.3}, "C3": {"Vzz_1e21_V_per_m2": 0.73, "asymmetry": 0.58}}}, "structure": {"cell": {"a": 10.919}, "sites": [["Eu", "12e", 0.2288, 0, 0.5], ["C", "24g", 0, 0.0661, 0.321], ["C", "48h", 0.0652, 0.2366, 0.2122], ["C", "48h", 0.1068, 0.1316, 0.2801]], "relaxed_in": "r²SCAN", "starting_structure": "a measured one from the Crystallography Open Database"}, "ground_state": {"method": "r²SCAN", "program": "dft", "energy_above_hull_meV_per_atom": 255, "magnetic_order": "ferromagnetic", "kind_of_order_is_decided_in_this_method": false}, "notes_on_the_results": {"notes": ["The remaining notes are on the crystal's structure and ground state.", "The magnetic order is undecided, since the lowest states are too close to rank with confidence."]}, "run_times": {"this_property": ["r²SCAN single point with electric field gradients, 2 runs (66 atoms, spin-polarised): 65 s (5×5×5 k-mesh) and 2.1 min (6×6×6 k-mesh) on 16 vCPUs (Intel Xeon)."]}}